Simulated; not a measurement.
{"material": "amorphous SiO₂/largely crystalline HfO₂ with an oxide layer of 75% Gd and 25% Lu", "family": "dipole layers between amorphous silica and largely crystalline hafnia", "design": {"dopant": "Gd", "codopant": "Lu", "share": 25}, "added_cations_1e14_per_cm2": {"Gd": 5.44, "Lu": 1.81}, "method": "Learned potentials made this structure. NEP89 quenched the two films, and PET-MAD relaxed them, and then, with every mass set to 25 u, melted the middle of the stack at 5000 K, held it at 3200 K for 4.5 ps, cooled it to 1400 K in 9 ps and then to 100 K, and relaxed it. r²SCAN in VASP at 420 eV (PAW, Γ point, dipole correction) then relaxed it for up to 12 steps, towards 0.12 eV/Å. Atoms tagged 0 stayed where the potentials put them, and those tagged 2 moved as one body. A threshold shift is the vacuum step of a blank, which is the same stack with a layer of HfO₂, less this stack's. The learned potential is poor for open 4f shells, so it melted Y in place of Gd, and only the DFT relaxation tells the two apart. There Gd is trivalent, with its 4f electrons held in the core, so their levels are left out of the gap. Our DFT code has no PAW file of Eu, Gd or Yb with 4f in the core, so VASP calculated these cells. The undoped ones are our DFT code's.", "check_against_measurements": "This method missed its check: for six elements, differences between mean shifts were 0.32 V off, where 0.25 was allowed and predicting no change gives 0.44. That supports a large change's direction, and not its size. The other quantities are unchecked. Measured with Gd alone, in other stacks: about −0.35 V from a cap of unknown dose, though +0.11 V without the gate's silicon overlayer (Caraveo-Frescas et al., Applied Physics Letters, 2012). No measured shift was compared for Lu.", "limits": "There is no silicon channel, gate metal or fixed charge, and the layer was put at the interface by hand. The potentials have no explicit long-range electrostatics. PET-MAD's energies favour large dipoles more than r²SCAN's do, so it probably exaggerates differences between layers. The slab's free faces can set its gap. The melt's height is fixed by an assumed volume for each oxide, which the added thickness mostly repeats.", "note": "This is one small glass. Its step scatters from glass to glass by 0.6 to 1.2 V, depending on the layer, so only the mean of many is a prediction. A state's shares are of its weight inside VASP's PAW spheres, and another division would give other shares.", "zero_of_the_shifts": "The blank only adds HfO₂ to HfO₂, which should shift nothing, yet its vacuum step lies 0.26 ± 0.05 V from that of the stack with no layer, for an unknown cause. So the zero of these shifts is unsure by about that much, and those from the blank were mostly more negative than the measured ones.", "threshold_shift_of_all_cells_V": {"mean": -0.464, "standard_error": 0.085, "cells": 128, "mean_from_the_stack_with_no_layer": -0.2}, "r2SCAN": {"vacuum_step_hafnia_less_silica_eV": -1.415, "slab_gap_eV": 3.873, "highest_filled_state_shares": {"Si": 0.0, "O": 0.83, "Hf": 0.08, "Gd": 0.09, "Lu": 0.0}, "lowest_empty_state_shares": {"Si": 0.0, "O": 0.15, "Hf": 0.85, "Gd": 0.0, "Lu": 0.0}, "threshold_shift_V": -0.518, "largest_force_left_eV_per_angstrom": 0.82, "dopants": {"Gd": {"effective_coordination_number": 4.65, "oxygen_bond_angstrom": 2.255, "share_of_its_oxygens_on_Si": 0.57, "share_of_its_oxygens_on_Hf": 0.39}, "Lu": {"effective_coordination_number": 3.57, "oxygen_bond_angstrom": 2.096, "share_of_its_oxygens_on_Si": 0.71, "share_of_its_oxygens_on_Hf": 0.0}}, "Si_O_Si_bridges": 40, "oxygens_on_one_Si": 16, "O_O_bonds": 0}, "structure_from_the_learned_potentials": {"cell_angstrom": [10.5, 10.5, 29.0], "elements": "Si O O O O Si Si O O O Si O Si O O Si Si O Si Si O O O O O O O Si O O Si O O O O O O O Si O Si Si O O Si O Si O O O O Si O O O O Si O O O Si O O Si O O Si O O Si Si Si O Hf Hf O O O O O O O O Hf O Hf O O O O O Hf O Hf O Hf O O O O O Hf Hf O O Hf Hf O O O O O Hf Hf O O O O Hf Hf O O O O Hf Hf O O O O Hf Hf O O Hf Hf O Hf Hf O O O Hf O O O Gd Gd Lu O Gd Gd Lu O O O Gd O O O O O Gd O", "tags": "00000101101101110010101010110010110000110110010101101101111000011010010022122212111111222121212112212111221211122211112212211211122222211221221111111111111111111111", "positions_angstrom": [[2.89, 8.423, 5.695], [7.888, 6.806, 6.043], [8.286, 2.009, 7.021], [9.665, 8.575, 5.547], [4.387, 8.602, 5.12], [7.228, 3.09, 16.414], [6.776, 9.222, 8.576], [4.199, 3.53, 9.766], [5.188, 6.554, 11.546], [8.072, 8.752, 7.713], [8.889, 1.397, 12.487], [7.596, 8.031, 11.54], [1.938, 3.24, 6.762], [6.988, 10.486, 9.53], [9.601, 4.244, 10.487], [8.844, 5.456, 9.835], [1.843, 8.073, 8.236], [3.144, 2.26, 6.282], [6.514, 7.08, 10.748], [1.388, 6.0, 6.237], [6.193, 2.225, 10.505], [4.971, 0.527, 5.53], [2.422, 9.318, 12.164], [1.742, 9.541, 5.338], [6.168, 7.982, 9.447], [8.966, 5.626, 8.231], [7.239, 5.678, 10.24], [8.161, 4.152, 13.719], [0.643, 9.047, 7.695], [0.4, 2.81, 6.458], [0.458, 1.44, 10.046], [2.182, 4.626, 5.999], [3.621, 0.846, 17.928], [5.672, 2.532, 16.383], [7.006, 9.18, 5.285], [5.868, 2.868, 5.974], [1.496, 6.551, 7.768], [10.315, 5.756, 5.939], [1.337, 9.215, 10.958], [5.066, 0.095, 11.508], [8.16, 8.385, 6.118], [6.474, 0.598, 10.957], [7.666, 0.419, 12.006], [10.125, 0.452, 6.067], [8.85, 5.644, 6.608], [1.712, 2.441, 10.559], [0.329, 9.528, 6.157], [1.918, 8.133, 9.851], [4.987, 1.571, 8.033], [9.796, 1.575, 11.13], [10.27, 9.033, 11.37], [9.874, 1.693, 7.039], [1.38, 0.116, 10.182], [3.602, 0.797, 14.456], [2.157, 7.042, 5.26], [9.727, 4.484, 13.753], [3.452, 6.536, 15.878], [2.245, 4.972, 10.799], [3.596, 5.213, 14.976], [5.635, 9.435, 7.45], [4.702, 1.822, 6.441], [6.578, 3.609, 8.336], [3.113, 8.473, 7.312], [9.204, 7.841, 11.718], [8.512, 2.071, 16.463], [1.97, 3.516, 8.347], [2.497, 3.726, 9.869], [10.328, 1.296, 8.524], [8.047, 4.34, 6.144], [5.466, 2.698, 9.108], [7.188, 3.207, 6.866], [5.518, 9.542, 5.836], [3.535, 2.089, 22.053], [0.034, 0.618, 23.446], [1.632, 7.499, 18.408], [7.03, 2.088, 22.057], [5.279, 4.576, 23.823], [5.285, 7.017, 23.873], [5.238, 8.68, 20.2], [5.286, 9.825, 23.819], [6.944, 8.856, 18.202], [8.78, 5.978, 19.981], [1.796, 8.702, 20.204], [3.498, 10.04, 19.712], [1.05, 9.652, 15.518], [0.036, 4.892, 19.732], [0.031, 4.616, 21.866], [0.029, 7.34, 22.06], [0.039, 9.867, 21.861], [8.861, 0.743, 20.033], [1.787, 9.822, 23.817], [5.422, 7.482, 18.508], [3.532, 4.617, 21.867], [3.576, 4.694, 19.782], [0.032, 2.091, 22.059], [7.106, 4.925, 19.697], [10.491, 0.959, 18.036], [3.532, 7.337, 22.063], [8.78, 4.576, 23.821], [7.06, 6.331, 18.195], [7.036, 7.336, 22.054], [1.763, 2.24, 18.332], [8.78, 7.501, 18.254], [2.038, 5.976, 19.668], [1.786, 1.764, 23.869], [3.535, 0.618, 23.444], [5.205, 2.081, 18.499], [8.778, 7.02, 23.88], [9.063, 7.613, 16.343], [9.638, 6.736, 10.561], [8.737, 3.478, 20.188], [3.538, 9.862, 21.862], [7.033, 5.87, 23.45], [8.781, 3.206, 22.348], [5.355, 3.408, 20.109], [3.47, 8.698, 18.129], [1.927, 6.933, 16.418], [1.833, 3.468, 20.197], [7.031, 0.62, 23.448], [8.782, 8.456, 22.345], [5.168, 0.683, 19.986], [1.78, 4.572, 23.821], [8.786, 9.829, 23.813], [5.202, 5.956, 19.859], [8.866, 2.164, 18.589], [1.782, 8.453, 22.345], [8.774, 8.746, 20.139], [1.818, 0.75, 19.792], [4.212, 3.006, 12.925], [5.28, 1.769, 23.876], [5.281, 3.208, 22.348], [5.285, 8.454, 22.346], [1.776, 7.014, 23.875], [7.033, 9.866, 21.864], [0.028, 5.868, 23.451], [7.051, 10.12, 19.768], [1.83, 2.145, 16.254], [1.783, 3.206, 22.346], [3.529, 5.868, 23.453], [0.061, 3.466, 18.313], [8.78, 1.769, 23.875], [7.033, 4.614, 21.866], [0.045, 10.1, 19.746], [7.484, 4.106, 15.225], [10.497, 6.276, 18.267], [7.018, 1.172, 18.425], [3.472, 7.439, 12.859], [3.084, 9.922, 16.017], [3.454, 0.995, 12.419], [7.075, 5.032, 12.926], [10.46, 1.058, 15.681], [3.769, 3.001, 15.18], [5.544, 4.268, 11.848], [1.661, 6.644, 13.304], [8.012, 2.689, 12.957], [7.283, 3.677, 17.986], [0.182, 7.625, 14.99], [9.806, 0.875, 13.67], [9.572, 7.226, 13.123], [4.311, 6.374, 17.247], [3.857, 7.92, 15.02], [0.106, 8.796, 18.245], [0.373, 5.315, 12.115], [3.528, 3.456, 18.169]]}, "structure_after_r2SCAN": {"cell_angstrom": [10.5, 10.5, 29.0], "elements": "Si O O O O Si Si O O O Si O Si O O Si Si O Si Si O O O O O O O Si O O Si O O O O O O O Si O Si Si O O Si O Si O O O O Si O O O O Si O O O Si O O Si O O Si O O Si Si Si O Hf Hf O O O O O O O O Hf O Hf O O O O O Hf O Hf O Hf O O O O O Hf Hf O O Hf Hf O O O O O Hf Hf O O O O Hf Hf O O O O Hf Hf O O O O Hf Hf O O Hf Hf O Hf Hf O O O Hf O O O Gd Gd Lu O Gd Gd Lu O O O Gd O O O O O Gd O", "tags": "00000101101101110010101010110010110000110110010101101101111000011010010022122212111111222121212112212111221211122211112212211211122222211221221111111111111111111111", "positions_angstrom": [[2.89, 8.423, 5.695], [7.888, 6.806, 6.043], [8.286, 2.009, 7.021], [9.665, 8.575, 5.547], [4.387, 8.602, 5.12], [7.638, 2.4, 16.19], [6.776, 9.222, 8.576], [4.2, 3.444, 9.789], [5.303, 6.437, 11.546], [8.072, 8.752, 7.713], [9.008, 1.068, 12.467], [7.72, 7.845, 11.581], [1.938, 3.24, 6.762], [7.122, 10.481, 9.47], [9.562, 4.035, 10.325], [8.844, 5.326, 9.788], [1.843, 8.073, 8.236], [3.144, 2.26, 6.282], [6.602, 6.989, 10.732], [1.388, 6.0, 6.237], [6.184, 2.086, 10.5], [4.971, 0.527, 5.53], [2.247, 9.212, 12.162], [1.742, 9.541, 5.338], [6.224, 7.982, 9.498], [8.966, 5.626, 8.231], [7.295, 5.618, 10.199], [8.343, 3.86, 13.785], [0.643, 9.047, 7.695], [0.4, 2.81, 6.458], [0.447, 1.539, 10.032], [2.182, 4.626, 5.999], [4.1, 0.015, 17.632], [6.141, 1.729, 16.081], [7.006, 9.18, 5.285], [5.868, 2.868, 5.974], [1.496, 6.551, 7.768], [10.315, 5.756, 5.939], [1.262, 9.291, 10.875], [5.133, -0.216, 11.288], [8.16, 8.385, 6.118], [6.514, 0.497, 10.889], [7.644, 0.303, 12.001], [10.125, 0.452, 6.067], [8.85, 5.644, 6.608], [1.558, 2.684, 10.591], [0.329, 9.528, 6.157], [1.976, 8.205, 9.838], [4.987, 1.571, 8.033], [9.783, 1.476, 11.106], [10.186, 9.0, 11.056], [9.874, 1.693, 7.039], [1.488, 0.272, 10.261], [3.973, 0.244, 14.236], [2.157, 7.042, 5.26], [9.835, 4.428, 13.757], [4.027, 5.998, 15.303], [2.428, 5.123, 10.654], [4.216, 4.694, 14.343], [5.635, 9.435, 7.45], [4.702, 1.822, 6.441], [6.578, 3.609, 8.336], [3.113, 8.473, 7.312], [9.337, 7.711, 11.618], [8.963, 1.446, 16.184], [1.97, 3.516, 8.347], [2.571, 3.771, 9.828], [10.328, 1.296, 8.524], [8.047, 4.34, 6.144], [5.503, 2.671, 9.142], [7.188, 3.207, 6.866], [5.518, 9.542, 5.836], [4.032, 1.178, 21.705], [0.531, -0.293, 23.098], [2.149, 6.636, 18.078], [7.527, 1.177, 21.71], [5.777, 3.665, 23.475], [5.782, 6.106, 23.526], [5.748, 7.787, 19.862], [5.783, 8.914, 23.471], [7.446, 7.982, 17.894], [9.307, 5.062, 19.664], [2.284, 7.792, 19.869], [4.004, 9.146, 19.392], [1.46, 8.942, 15.258], [0.546, 4.033, 19.39], [0.528, 3.705, 21.518], [0.526, 6.428, 21.713], [0.537, 8.956, 21.514], [9.336, -0.164, 19.704], [2.284, 8.911, 23.469], [5.946, 6.634, 18.102], [4.029, 3.706, 21.52], [4.059, 3.775, 19.465], [0.53, 1.18, 21.712], [7.575, 4.065, 19.425], [10.946, 0.117, 17.745], [4.03, 6.426, 21.716], [9.278, 3.665, 23.474], [7.573, 5.45, 17.959], [7.534, 6.424, 21.707], [2.224, 1.362, 18.064], [9.268, 6.601, 17.999], [2.542, 5.058, 19.279], [2.284, 0.853, 23.522], [4.032, -0.293, 23.096], [5.725, 1.215, 18.196], [9.276, 6.109, 23.533], [9.332, 6.778, 16.113], [9.735, 6.534, 10.523], [9.202, 2.581, 19.878], [4.036, 8.951, 21.515], [7.53, 4.958, 23.102], [9.278, 2.295, 22.0], [5.801, 2.508, 19.822], [3.974, 7.815, 17.838], [2.569, 6.163, 16.091], [2.328, 2.546, 19.856], [7.529, -0.291, 23.101], [9.279, 7.545, 21.998], [5.672, -0.204, 19.646], [2.277, 3.661, 23.474], [9.284, 8.918, 23.466], [5.6, 5.056, 19.379], [9.314, 1.294, 18.306], [2.279, 7.542, 21.998], [9.289, 7.846, 19.809], [2.299, -0.175, 19.454], [4.176, 2.533, 12.845], [5.778, 0.858, 23.528], [5.779, 2.297, 22.0], [5.783, 7.543, 21.999], [2.274, 6.103, 23.528], [7.53, 8.954, 21.517], [0.525, 4.957, 23.104], [7.53, 9.23, 19.437], [2.218, 1.425, 16.003], [2.28, 2.295, 21.998], [4.027, 4.956, 23.105], [0.522, 2.595, 18.024], [9.278, 0.858, 23.527], [7.531, 3.702, 21.519], [0.528, 9.206, 19.404], [7.788, 3.721, 15.325], [11.012, 5.418, 17.913], [7.509, 0.253, 18.069], [3.33, 7.198, 12.277], [3.538, 9.202, 15.671], [3.597, 0.626, 12.283], [7.16, 4.561, 12.96], [10.854, 0.32, 15.387], [4.127, 2.326, 15.092], [5.258, 4.284, 12.383], [1.888, 6.07, 13.168], [8.392, 2.331, 13.244], [7.605, 2.764, 17.827], [0.535, 6.911, 14.866], [10.037, 0.312, 13.409], [9.956, 7.163, 12.956], [5.122, 5.878, 16.486], [4.168, 7.383, 14.419], [0.633, 7.927, 17.879], [0.408, 4.984, 11.944], [4.022, 2.614, 17.798]]}, "run_times": ["melt and quench of 2 cells with the learned potential PET-MAD, 64 runs (164 atoms): 1,991 to 5,593 s each on 4 vCPUs (AMD EPYC, Intel Xeon).", "r²SCAN relaxation in VASP, 128 runs (164 atoms): 2,190 to 6,919 s each on 16 vCPUs (AMD EPYC, Intel Xeon).", "a step, with no result as it stopped with an error, 8 runs: 3,705 to 4,633 s each on 16 vCPUs (AMD EPYC, Intel Xeon)."]}